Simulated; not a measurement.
{"material": "amorphous As₃₂In₅Se₆₃", "nominal_atomic_percent": {"As": 32.0, "In": 5.0, "Se": 63.0}, "how_its_cells_were_made": "A learned potential (a NEP) cooled 6 melts of about 100 atoms (starting temperature 1200 K) at 0.7 K/ps, under 0.3 GPa, and another, PET-MAD, annealed them. VASP, in r²SCAN+rVV10 without spin, then relaxed each glass's atoms and volume at 0 K. The melts were cooled under a load, which was chosen to bring six trial glasses near their measured densities. So fast a quench leaves more disorder than a real glass has, and the composition may really crystallise or unmix.", "cells": 6, "density": {"method": "The volume that VASP's r²SCAN+rVV10 gave after the learned potential's quench.", "known_error": "It was about 4% under the measured density in 32 chalcogenide glasses and films.", "g_per_cm3": 4.52}, "thermal_conductivity": {"method": "Calculated by the harmonic theory of Allen and Feldman, in r²SCAN+rVV10 without spin, by our plane-wave PAW DFT code. That relaxed each cell's atoms again at its volume, to 0.003 eV/Å, and found its force constants by perturbation theory, at 300 eV and Γ. They were interpolated to 4×4×4 wavevectors, with the long-ranged forces of the Born charges. Those forces are left out in cells 4, 5 and 6, where the filled and empty levels at that k-point, which may be a defect's, lie within 0.5 eV, and the levels there are smeared by 0.05 eV. A mode's diffusivity sums its couplings to the others by the heat flux, and we gave that sum's delta function a Gaussian's standard deviation of 0.35 to 0.4 meV, which is four spacings of the lower half of the modes. The modes have Bose–Einstein statistics, and the structure is frozen at every temperature. Anharmonicity, the long free paths of sound waves, any electrons' heat and a film's interfaces are left out.", "known_error": "It usually reads low, and it failed its check on changes. For about 35 chalcogenide glasses and films at room temperature, it gave a median of about 0.75 of the measured value, and 0.6 to 1.15 for eight in ten. Most bulk selenides read about 0.7, as did Ge₂Sb₂Te₅, the best-measured film, while one laboratory's films and two Te-rich glasses mostly read high. It followed the changes among bulk Ge–Ga–Se glasses, but among like tellurides it did worse than assuming none. Other temperatures are unchecked, and many such glasses soften or crystallise below 600 K.", "numerical_tests": "In tests on about ten chalcogenide cells, another k-point moved the value at 300 K by up to 4%, and the recommended 500 eV by about 1% at most. Leaving out the Born charges' forces lowered it by 2 to 6%. VASP's force constants, with our own sum, gave 7% more in one cell. Twice the atoms moved GeSe₂'s by −1 ± 3%.", "cautions": ["Some of these results are doubtful; see the notes after them."], "at_300_k_w_per_m_k": 0.152, "its_standard_error_over_the_cells": 0.004, "by_cell_at_300_k_w_per_m_k": {"1": 0.162, "2": 0.141, "3": 0.145, "4": 0.14, "5": 0.164, "6": 0.158}, "thermal_diffusivity_at_300_k_mm2_per_s": 0.112, "by_temperature_w_per_m_k": {"100 K": 0.137, "150 K": 0.145, "200 K": 0.149, "250 K": 0.151, "300 K": 0.152, "400 K": 0.153, "500 K": 0.153, "600 K": 0.154}, "notes_on_the_results": {"cautions": ["In cells 1, 2, 4 and 6, some interpolated modes away from Γ are imaginary, and are left out."]}}, "minimum_thermal_conductivity": {"method": "Cahill and Pohl's formula, for comparison, with the speeds of sound from Voigt's averages of VASP's r²SCAN+rVV10 elastic constants. For those a learned potential proposed how the ions follow a strain.", "known_error": "It reads high. For about 35 chalcogenides, the value at 300 K was a median 1.3 times the measured one, and 1.1 to 2.1 for eight in ten. Such cells' Young's moduli average about 14% under the measured ones, so the speeds are probably a little low.", "longitudinal_and_transverse_speeds_km_per_s": [2.19, 1.14], "at_300_k_w_per_m_k": 0.26, "at_high_temperature_w_per_m_k": 0.26}, "thermodynamics": {"method": "Our harmonic sums over the same r²SCAN+rVV10 modes of our DFT code, at constant volume.", "known_error": "They weren't checked against measurements. They leave out anharmonicity, expansion, the glass transition and the configurational entropy.", "heat_capacity_j_per_g_k": {"100 K": 0.223, "150 K": 0.264, "200 K": 0.283, "250 K": 0.293, "300 K": 0.299, "400 K": 0.305, "500 K": 0.308, "600 K": 0.31}, "vibrational_entropy_at_300_k_j_per_k_and_mole_of_atoms": 42.3, "zero_point_energy_mev_per_atom": 25.4}, "vibrations": {"method": "Our sums over the same harmonic r²SCAN+rVV10 modes and Allen–Feldman diffusivities of our DFT code, with the cells pooled. A participation ratio is 1 where all atoms share a mode's energy equally.", "known_error": "They weren't checked against measurements. In four cells of various glasses, VASP's wavenumbers agreed within about 5 cm⁻¹ (root mean square). So small a cell describes the lowest band poorly, and overstates a localised mode's participation ratio.", "columns": ["per cent of the modes", "their mean diffusivity in mm²/s", "per cent of the conductivity at 300 K", "their mean participation ratio at Γ", "per cent of the infrared intensity at Γ, by the Born charges of cells 1, 2 and 3"], "by_wavenumber_per_cm": {"0 to 20": [3.0, 0.446, 12.4, 0.41, 0.3], "20 to 40": [9.3, 0.277, 24.0, 0.49, 1.2], "40 to 60": [11.0, 0.202, 20.8, 0.48, 2.2], "60 to 80": [10.6, 0.147, 14.5, 0.45, 2.9], "80 to 100": [9.8, 0.107, 9.7, 0.41, 3.5], "100 to 120": [8.4, 0.079, 6.1, 0.34, 3.8], "120 to 140": [6.0, 0.044, 2.4, 0.26, 3.7], "140 to 160": [2.6, 0.013, 0.3, 0.09, 3.1], "160 to 180": [2.7, 0.014, 0.3, 0.08, 9.8], "180 to 200": [4.0, 0.025, 0.9, 0.11, 15.0], "200 to 220": [7.0, 0.04, 2.4, 0.19, 22.7], "220 to 240": [7.9, 0.037, 2.5, 0.21, 14.8], "240 to 260": [9.6, 0.03, 2.4, 0.2, 8.5], "260 to 280": [6.8, 0.024, 1.3, 0.14, 6.8], "280 to 300": [1.2, 0.007, 0.1, 0.06, 1.7], "300 to 320": [0.1, 0.0, 0.0, 0.02, 0.0]}}, "dielectric_response": {"method": "Perturbation theory in r²SCAN+rVV10 by our DFT code, on one shifted k-point, with the ions' part from the harmonic modes at Γ. One soft mode can dominate that part in a cell, so these are medians over cells 1, 2 and 3.", "known_error": "These weren't checked against measurements, and defect levels in a quenched cell's gap can inflate them. In 99 chalcogenide cells the electronic constant was a median 6% above that of a method in VASP, and the static one 9%. In cells 1 and 3, the program warned that the k-points may be too few for this response.", "electronic_dielectric_constant": 8.59, "static_dielectric_constant": 14.4, "mean_born_charges_e": {"As": 1.85, "In": 2.83, "Se": -1.19}}, "run_times": ["r²SCAN+rVV10 relaxation, perturbation theory with a field and Allen–Feldman sums in our DFT code, 3 runs (97 to 103 atoms): 997 to 1,547 s each on 16 vCPUs (AMD EPYC).", "r²SCAN+rVV10 relaxation, perturbation theory and Allen–Feldman sums in our DFT code, 3 runs (97 to 103 atoms): 807 to 1,194 s each on 16 vCPUs (AMD EPYC)."]}